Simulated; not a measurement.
{"formula": "Mg2Nb2O7", "space_group": "C2/m", "property": "surface energy and band edges", "of": {"face": "(0 1 0)", "termination": "MgO2, with Nb2O3 at 1.56 Å beneath it as cut"}, "method": {"name": "r²SCAN on a slab, with HSE06 for the band edges that are marked so", "program": "dft", "known_error": "In our tests on ten faces, ionisation energies were on average 0.4 eV off in HSE06 and 0.8 in r²SCAN, and up to 1.1 and 1.7 too low (MgO), and seven faces' affinities 0.3 and 0.4 eV off on average, and up to 0.9 and 1.2; the surface energy is untested."}, "notes": ["The cut breaks 11.8 Mg–O (2.02 Å) bonds per nm², for the two new faces together.", "The slab is bare and stoichiometric. A learned potential (PET-OMat) chose its cut and starting positions, from which r²SCAN relaxed it, with its middle held. A reconstruction may have been missed.", "The remaining notes are on the crystal's structure and ground state.", "In a wide-gap oxide of Ti, V, Nb, Ta, Mo or W, the gap in r²SCAN is typically 0 to 15% below the measured edge of absorption, by our tests."], "values": {"surface_energy_J_per_m2": 0.77, "ionisation_energy_eV": 7.41, "electron_affinity_eV": 3.51, "ionisation_energy_hse06_eV": 8.19, "electron_affinity_hse06_eV": 3.21, "gap_at_face_eV": 3.9, "tensile_surface_stress_averaged_over_directions_N_per_m": 1.0, "outer_atoms_move_out_from_slab_middle_A": {"O": 0.07, "Mg": -0.29}}, "structure": {"cell": {"a": 6.596, "b": 8.725, "c": 5.274, "beta": 102.08}, "sites": [["Mg", "4g", 0, 0.3156, 0], ["Nb", "4i", 0.2536, 0, 0.3903], ["O", "2c", 0, 0, 0.5], ["O", "4i", 0.4394, 0, 0.7283], ["O", "8j", 0.2218, 0.1759, 0.1985]], "relaxed_in": "r²SCAN", "starting_structure": "a calculated one from the Alexandria database", "slab": {"atoms": 55, "thickness_A": 21.8, "surface_cell": {"a": 5.27, "b": 6.6, "gamma": 77.9}}}, "ground_state": {"method": "r²SCAN", "program": "dft", "energy_above_hull_meV_per_atom": 65, "magnetic_order": "none"}, "notes_on_the_results": {"notes": ["The remaining notes are on the crystal's structure and ground state.", "Another structure of this formula, one built by analogy with a form of Mg₂V₂O₇, in space group P-1, lies 20 meV per atom below the crystal."]}, "run_times": {"this_property": ["The learned potential PET-OMat, first guess at the structure, which DFT may not use (11 atoms): 11 s on 4 vCPUs (AMD EPYC).", "The learned potential PET-OMat, screening and relaxations of candidate slabs, 3 runs (at most 128 atoms): from 92 s (1 face) to 11 min (14 faces) on 16 vCPUs (AMD EPYC), summing to 15 min.", "r²SCAN relaxation in a fixed cell, 3 runs (cell with vacuum): from 15 s (22 atoms, 12 k-points, 5 steps) to 89 s (44 atoms, 9 k-points, 7 steps) on 4 vCPUs, summing to 2.1 min.", "r²SCAN single point, 6 runs: from 7 s (11 atoms, 80 k-points) to 59 s (33 atoms, 16 k-points, cell with vacuum) on 4 vCPUs (Intel Xeon), summing to 2.2 min.", "r²SCAN relaxation in a fixed cell, 3 runs (cell with vacuum): from 15 s (33 atoms, 12 k-points, 5 steps) to 34 s (66 atoms, 9 k-points, 8 steps) on 16 vCPUs (AMD EPYC), summing to 68 s.", "r²SCAN single point, 3 runs (cell with vacuum): from 10 s (33 atoms, 16 k-points) to 30 s (66 atoms, 12 k-points) on 16 vCPUs (AMD EPYC), summing to 59 s.", "r²SCAN single point, 3 runs (cell with vacuum): from 13 s (22 atoms, 9 k-points) to 28 s (44 atoms, 4 k-points) on 4 vCPUs (AMD EPYC), summing to 57 s.", "r²SCAN single point with band energies, 3 runs (cell with vacuum): from 24 s (33 atoms, 16 k-points, bands at 38 k-points) to 49 s (66 atoms, 12 k-points, bands at 20 k-points) on 16 vCPUs (AMD EPYC), summing to 1.8 min.", "r²SCAN single point with band energies, 2 runs (11 atoms, bands at 1 k-point): 5 s (36 k-points) and 7 s (48 k-points) on 4 vCPUs (AMD EPYC).", "HSE06 single point with band energies (11 atoms, 36 k-points, bands at 2 k-points): 7 s on 16 vCPUs (AMD EPYC).", "HSE06 single point, 3 runs (cell with vacuum): from 23 s (33 atoms, 6 k-points) to 54 s (44 atoms, 4 k-points) on 16 vCPUs (AMD EPYC), summing to 1.7 min.", "Together these used 5.8 vCPU-hours.", "These runs were for 3 cuts of its faces together."]}}